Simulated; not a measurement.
{"formula": "Cd2SeS", "space_group": "P3m1", "property": "Seebeck coefficient against doping and temperature", "of": {"carriers": "electrons"}, "method": {"name": "Boltzmann equation at a constant relaxation time, on r²SCAN's bands with spin–orbit coupling and without rVV10", "program": "The DFT code and BoltzTraP2 26.3.1"}, "notes": ["BoltzTraP2 interpolated the bands from 81 k-points that symmetry leaves distinct, and misses further points near the edges by about 1 meV.", "Each mass is that of one parabolic band with as many electrons and the same conductivity or Seebeck coefficient.", "The values without an axis are for grains of all orientations side by side.", "While one sign of carrier conducts, the coefficient depends on how the relaxation time changes with energy, and not on its length. The second set of values has scattering in proportion to the density of states, which in doped crystals missed measurements by more, nearly always falling short, and sometimes had the wrong sign.", "The highest power factor is sought among the dopings of 10¹⁷ to 10²¹ per cm³ that give the coefficient the carriers' own sign, and leave the Fermi level within 0.5 eV of the gap.", "Doping only moves the Fermi level in the static crystal's bands, which is crude at 10²¹ per cm³. Phonon drag and polarons are left out, and whether the crystal can be so doped or so heated isn't calculated.", "The remaining notes are on the crystal's structure and ground state.", "The gap in r²SCAN+rVV10 is typically 20 to 30% too narrow, by our tests."], "caution": "Some of these results are doubtful; see the notes after them.", "structure": {"cell": {"a": 4.227, "c": 6.896}, "sites": [["Cd", "1a", 0, 0, 0], ["Cd", "1b", "1/3", "2/3", 0.4787], ["Se", "1a", 0, 0, 0.6162], ["S", "1b", "1/3", "2/3", 0.111]], "relaxed_in": "r²SCAN+rVV10", "starting_structure": "a calculated one from the Materials Project"}, "values": {"net_doping_per_cm3": [1e+18, 1e+19, 1e+20, 1e+21], "seebeck_coefficient_microvolt_per_K": {"300 K": [-238, -85, -24, null], "600 K": [-329, -151, -48, null], "900 K": [-386, -200, -71, null]}, "seebeck_coefficient_with_scattering_by_density_of_states_microvolt_per_K": {"300 K": [-188, -50, -6, null], "600 K": [-272, -100, -14, null], "900 K": [-324, -140, -24, null]}, "seebeck_coefficient_by_axis_microvolt_per_K": {"a": {"300 K": [-238, -85, -24, null], "600 K": [-329, -150, -48, null], "900 K": [-386, -199, -71, null]}, "c": {"300 K": [-238, -85, -24, null], "600 K": [-330, -152, -48, null], "900 K": [-387, -200, -71, null]}}, "conductivity_over_relaxation_time_1e18_per_ohm_m_s": {"300 K": [0.2, 1.8, 13, null], "600 K": [0.18, 1.7, 12, null], "900 K": [0.17, 1.6, 12, null]}, "conductivity_over_relaxation_time_by_axis_1e18_per_ohm_m_s": {"a": {"300 K": [0.19, 1.8, 12, null], "600 K": [0.18, 1.7, 12, null], "900 K": [0.16, 1.6, 12, null]}, "c": {"300 K": [0.21, 1.9, 13, null], "600 K": [0.19, 1.8, 13, null], "900 K": [0.18, 1.7, 13, null]}}, "undoped_seebeck_coefficient_microvolt_per_K": {"600 K": -747, "900 K": -504}, "undoped_seebeck_coefficient_with_scattering_by_density_of_states_microvolt_per_K": {"600 K": -973, "900 K": -650}, "undoped_seebeck_coefficient_by_axis_microvolt_per_K": {"a": {"600 K": -657, "900 K": -442}, "c": {"600 K": -937, "900 K": -633}}, "undoped_conductivity_over_relaxation_time_1e18_per_ohm_m_s": {"600 K": 4.7e-05, "900 K": 0.0038}, "undoped_conductivity_over_relaxation_time_by_axis_1e18_per_ohm_m_s": {"a": {"600 K": 4.8e-05, "900 K": 0.0039}, "c": {"600 K": 4.5e-05, "900 K": 0.0037}}, "undoped_carriers_of_each_sign_per_cm3": {"600 K": 220000000000000.0, "900 K": 2e+16}, "fermi_level_above_the_conduction_band_bottom_eV": {"300 K": [0.0, 0.11, 0.45, null], "600 K": [-0.06, 0.09, 0.44, null], "900 K": [-0.15, 0.05, 0.43, null]}, "conductivity_mass_in_electron_masses": {"300 K": [0.14, 0.16, 0.22, null], "600 K": [0.15, 0.16, 0.23, null], "900 K": [0.17, 0.18, 0.23, null]}, "seebeck_mass_in_electron_masses": {"300 K": [0.13, 0.14, 0.17, null], "600 K": [0.14, 0.14, 0.17, null], "900 K": [0.14, 0.15, 0.17, null]}, "highest_power_factor_over_relaxation_time_1e10_W_per_m_K2_s": {"300 K": 1.4, "600 K": 3.9, "900 K": 7.1}, "doping_at_that_power_factor_per_cm3": {"300 K": 4e+18, "600 K": 1e+19, "900 K": 3e+19}, "seebeck_coefficient_at_that_power_factor_microvolt_per_K": {"300 K": -132, "600 K": -136, "900 K": -135}, "gap_of_these_bands_eV": 1.15}, "ground_state": {"method": "r²SCAN+rVV10", "program": "dft", "energy_above_hull_meV_per_atom": 7, "magnetic_order": "none"}, "notes_on_the_results": {"notes": ["The bands have a gap of 1.15 eV, against a gap of 1.25 eV without spin–orbit coupling.", "Within 0.3 eV of their bottom, the conduction bands have minima at Γ (one valley).", "The undoped values hang on the gap, and the coefficient above all on the assumption that electrons and holes have the same relaxation time. At 600 and 900 K they hold only for a perfect crystal, since a real one's defects can outnumber so few carriers. At 600 K the coefficient can be tens of μV/K off, since the sums count no state over 18 kT from the Fermi level. At 300 K the gap is too wide for the sums to give them.", "A null Seebeck coefficient at one doping is where the Fermi level would lie over 0.5 eV beyond the gap, which wasn't calculated."], "on_the_method": {"known_error": "In our only tests with gaps over 1 eV in r²SCAN, on three oxides and TiCoSb, whose gaps reach 2.2 eV, it fell short of all 14 measured coefficients, typically by a third."}}, "run_times": {"this_property": ["r²SCAN single point, 2 runs (4 atoms): 7 s (144 k-points) and 11 s (450 k-points) on 4 vCPUs (AMD EPYC).", "r²SCAN single point with band energies, 2 runs (4 atoms, 144 k-points): 7 s (bands at 3 k-points) and 10 s (bands at 69 k-points) on 4 vCPUs (AMD EPYC).", "r²SCAN+SOC single point with band energies, 3 runs (4 atoms, 144 k-points): from 17 s (bands at 15 k-points) to 24 s (bands at 56 k-points) on 4 vCPUs (AMD EPYC), summing to 64 s.", "BoltzTraP2, band interpolation and Boltzmann transport (4 atoms, 12 bands, 81 irreducible k-points): 8 s on 4 vCPUs (AMD EPYC).", "BoltzTraP2, band interpolation and search for valleys (4 atoms, 12 bands, 81 irreducible k-points): 5 s on 4 vCPUs (AMD EPYC).", "Together these used 7.5 vCPU-minutes."]}}